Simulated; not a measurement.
{"formula": "La3Ga11", "space_group": "Immm", "property": "optical response and colour of a metal", "method": {"name": "r²SCAN", "program": "dft", "known_error": "In our tests on 21 metals, its reflectance near 633 nm missed the measured one by 4 percentage points in the median, but by 19 to 28 in copper, TiN and AuAl₂, and in an earlier test by 38 in VN."}, "notes": ["The spectrum is that of independent particles, without local fields or spin–orbit coupling. The free electrons' damping isn't calculated, but taken as 0.1 eV. The transitions between bands are smeared by 0.1 eV, and their lifetimes, which would smooth peaks and dips, are left out.", "A reflectance is a flat surface's at normal incidence, and the colour is that of its mirror reflection in daylight. They and ε are means over polarisations. The film is free-standing and has that mean ε, and the sunlight is AM1.5G. The sphere is far smaller than the wavelength, and a value for a range is a mean over photon energy.", "r²SCAN misplaces the f levels of La, so the transitions from or to them are unreliable.", "The lowest plasmon is taken as the first energy at which ε₁ rises through zero with an ε₂ under 2, or under 5 if that zero is sharp. The strongest peak of energy loss can lie far higher. Over 8 eV ε₁ often grazes zero, so the plasmon can be many eV wide, and another zero could have counted. Its energy hasn't been tested against measurement."], "values": {"unscreened_plasma_energy_of_free_electrons_eV": 4.18, "least_unscreened_plasma_energy_over_polarisations_eV": 4.07, "polarisation_of_plasmon_and_onset": "none, as they are those of the mean ε", "lowest_plasmon_eV": 13.51, "interband_onset_eV": null, "reflectance_percent": {"450 nm": 63, "550 nm": 63, "633 nm": 65, "650 nm": 65}, "permittivity_at_633_nm": {"ε1": -8.3, "ε2": 29}, "interband_ε2": {"0.5 eV": 108, "0.75 eV": 72, "1 eV": 55, "1.25 eV": 42, "1.5 eV": 36, "2 eV": 28, "3 eV": 19, "5 eV": 6.4}, "plasmonic_quality_−ε1/ε2_at_633_nm": 0.29, "colour_CIELAB": {"L*": 84, "a*": 1, "b*": 1, "C*": 2}, "sunlight_absorbed_by_an_opaque_piece_percent": 32, "daylight_through_a_10_nm_film_percent": 16, "width_of_hyperbolic_range_eV": 0.0, "absorption_of_a_small_sphere_in_water_um2_per_um3": {"400 to 700 nm": 11, "700 to 1350 nm": 3.5}, "mean_interband_ε2_from_800_to_2500_nm": 58}, "structure": {"cell": {"a": 4.401, "b": 9.99, "c": 13.104}, "sites": [["La", "2a", 0, 0, 0], ["La", "4i", 0, 0, 0.3239], ["Ga", "2d", 0.5, 0, 0.5], ["Ga", "4h", 0, 0.2215, 0.5], ["Ga", "8l", 0, 0.2675, 0.1471], ["Ga", "8l", 0, 0.3713, 0.3349]], "relaxed_in": "r²SCAN", "starting_structure": "a calculated one from the Alexandria database"}, "ground_state": {"method": "r²SCAN", "program": "dft", "energy_above_hull_meV_per_atom": 32, "magnetic_order": "none"}, "notes_on_the_results": {"notes": ["The free electrons' plasma energy is 4.18 eV (4.2 along a, 4.1 along b and 4.2 along c). With the transitions between bands, the lowest plasmon lies at 13.51 eV, where the mean ε₁ rises through zero and ε₂, with the free electrons' part, is 0.17.", "The mean ε₂ of the transitions between bands is already over 1 at 0.3 eV, the lowest energy that is looked at, so no onset is given. A clear window, in which it stays under 1 just above the plasmon, is looked for only where the plasmon lies under 5 eV.", "The absorption of a small sphere of it in water has no strong, clear peak between 0.5 and 5 eV, but rises to 72 μm² per μm³ by 5 eV. The sphere's plasmon needs ε₁ near −3.5 and a small ε₂."]}, "run_times": {"this_property": ["r²SCAN single point with independent-particle optics (14 atoms, 288 k-points, 144-point k-mesh for the optics, 209 bands, k·p interpolation between the k-points): 62 s on 16 vCPUs (AMD EPYC)."]}}